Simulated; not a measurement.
{"kind": "a ferroelectric domain wall's energy and its barrier to moving", "material": "ZrO₂", "phase": "the polar orthorhombic phase (Pca2₁), with its long axis a, its polar and spacer layers of oxygen stacked along b, and its polar axis c. Its non-polar parent is taken as the cubic fluorite", "condition": "a bulk crystal strained across its polar axis, by −1% in both directions, with c relaxed, as in a film", "wall": "180° wall on (010), with the tetragonal pattern kept and the polar layers in register", "domains": "B is A under the operation (−a,b,−c) about a cation's site of the cubic fluorite. The tetragonal pattern is the oxygen columns' alternating shift along a.", "route": "As the wall moves, each oxygen stays within its own tetrahedron of cations.", "method": "Plane-wave PAW DFT at 0 K, with no applied field and no zero-point energy, in our DFT code, whose builds are named with the runs below. The main method is r²SCAN+rVV10, on whose forces the structures were relaxed. The periodic cell has 132 sites and two walls, and is 55 Å long. Its first two vectors are the single domain's, and its third was free, under that domain's own stress, so that the energies are enthalpies. The two domains were joined at a plane and relaxed, from 1 start. The learned potential PET-MAD then relaxed 15 shaken or shifted copies of one wall, and DFT tried 1 of the other forms that it found. The step is a climbing elastic band of 7 images, on which one wall moves by 5.01 Å to its next like place, everywhere at once. PET-MAD relaxed 6 starting paths, and DFT 2 of them, with steps that the potential proposed. For those starts and steps, a rough term for long-range electric fields was added to the potential. All that was done again in r²SCAN and PBEsol, each from its own relaxed crystal. The values in LDA and HSE06 are single points on the main method's structures, stretched to each one's own lattice, which tend to agree better than separate relaxations would. At this wall the LDA can favour the form halfway through a step, where it usually has no point. So its barriers, which count from a band's ends, can lie far under its highest climbs, as they did by 21 to 69% in three alloys that are rich in Zr. Our DFT code's energies are on a 4×4×1 k-mesh through Γ, where the relaxations had it shifted, at a cutoff of 540 eV (510 in HSE06). Its search for lower electronic states was on for each of those points, which were closed shells, without spin. A real wall moves far more easily, by small nuclei and with the help of heat.", "numerical_checks": "In a few early wurtzites and PbTiO₃, VASP's wall energies and barriers on the same structures lay within 3% of these. In 19 walls a search three times as wide changed no energy by over 0.1%, and lowered no barrier by over 3.4 mJ/m² (7%). In short cells of 17 wurtzites and PbTiO₃ the RPA's wall energies lay 3 to 14% over r²SCAN's, and its barriers within 9%. In AgI, CuI and CuBr its energies were 25 to 290% higher, and its barriers up to 41%. In nine fluorites its energies lay within 3%, but for the Pbca wall's, which were about 10 mJ/m² (35 to 71%) lower, and its barriers were up to 54% higher. In longer cells GaN's values moved by under 1%, and the energy and barrier of PbTiO₃'s 90° wall by 1.5 and 11%.", "series": ["The 180° wall on (010), with the tetragonal pattern kept and the polar layers in register, moving so that each oxygen stays within its own tetrahedron of cations, in bulk ZrO₂ that is strained across its polar axis, changing the biaxial strain"], "lab_check": "No measured wall energy, barrier or binding energy was found for HfO₂ or ZrO₂, so these values are unchecked. Of the first twelve 180° walls calculated in Hf₀.₅Zr₀.₅O₂, the main method's lowest is the one that is locally Pbca, which is the one that has been imaged (PMC8814215). That is a weak test, since earlier calculations agree. A preprint's line scans find more La at two of HfO₂'s walls than in the domains (arXiv:2603.15041), and our mark, set beforehand, was that La paired with a vacancy binds by over 0.05 eV at more than half of the walls. It does so at four of the six that were calculated, one of them by only 0.07 eV, and the other two give no binding, since the vacancy hops. That too is weak, as it tests only a sign, and our rule for telling a hop was settled after those runs.", "doubts": ["Some of these results are doubtful; see the notes after them."], "wall_energy_mJ_per_m2": {"r²SCAN+rVV10": 321.9, "r²SCAN": 309.9, "PBEsol": 327.9, "LDA": 295.8, "HSE06": 303.4}, "barrier_to_one_step_mJ_per_m2": {"r²SCAN+rVV10": 49.8, "r²SCAN": 35.7, "PBEsol": 43.2, "LDA": 86.8, "HSE06": 32.4}, "agreement": "The methods agree on the sign of the wall's energy, and span 10% of the largest value. The methods agree on the sign of the barrier, and span 63% of the largest value.", "frame": "The wall lies in the xy plane, with the domain A above it and B below, and a step moves it upwards, so that B grows. From the non-polar parent, A's cations are shifted against its anions towards +x, and B's towards −x, and at a 90° wall both towards +z as well. A row is a line of atoms along x.", "in_r²SCAN+rVV10": {"single_domain": {"lattice_Å": {"a": 5.219, "b": 5.01, "c": 5.116}, "tensile_stress_GPa": {"a": -4.8, "b": -4.7, "c": 0.0}, "change_of_polarisation_as_the_wall_passes_by_Berry_phases_µC_per_cm2": 114.3}, "expansion_across_the_wall_pm": 9, "offset_of_A's_cation_lattice_from_B's_along_x_and_y_pm": [-4, 0], "rows_across_the_wall": {"columns": "element, height above the wall (Å), shift along x (Å) from the middle of its four cations in the cubic parent", "rows": ["O -7.4 0.013", "O -7.4 0.012", "O -4.9 0.447", "O -4.9 0.510", "O -2.4 0.077", "O -2.4 -0.010", "O 0.1 -0.001", "O 0.1 -0.002", "O 2.6 -0.077", "O 2.6 0.009", "O 5.1 -0.446", "O 5.1 -0.511", "O 7.6 -0.013", "O 7.6 -0.012"]}, "bonds_and_charges": {"about": "An ion's neighbours are the counter-ions within 1.27 times the mean of its three shortest bonds.", "in_a_domain": {"O": {"least_and_most_Bader_charge": [-1.35, -1.34]}, "Zr": {"ions_by_number_of_neighbours": {"7": 4}, "shortest_mean_longest_bond_Å": [2.026, 2.151, 2.238], "least_and_most_Bader_charge": [2.69, 2.69]}}, "within_2.9_Å_of_the_wall": {"O": {"least_and_most_Bader_charge": [-1.36, -1.34]}, "Zr": {"ions_by_number_of_neighbours": {"8": 4}, "shortest_mean_longest_bond_Å": [2.064, 2.228, 2.432], "least_and_most_Bader_charge": [2.69, 2.7]}}, "the_same_at_the_top_of_the_step": {"Zr": {"ions_by_number_of_neighbours": {"7": 4}, "shortest_mean_longest_bond_Å": [2.025, 2.172, 2.395], "least_and_most_Bader_charge": [2.69, 2.7]}, "O": {"least_and_most_Bader_charge": [-1.36, -1.32]}}}, "step": {"wall's_area_in_the_cell_Å2": 26.7, "images'_energies_meV": [0, 35, 76, 83, 80, 83, 76, 33, 0], "share_of_the_step's_dipole_by_formal_charges": [0.0, 0.12, 0.24, 0.36, 0.47, 0.64, 0.76, 0.87, 1.0], "furthest_move": "O, by 0.66 Å", "order": "The cell's 4 moving rows go one after another.", "field_that_would_tilt_every_image_below_the_start_to_first_order_MV_per_cm": 3.3}}, "in_r²SCAN": {"lattice_Å": {"a": 5.233, "b": 5.021, "c": 5.13}, "tensile_stress_GPa": {"a": -4.6, "b": -4.6, "c": 0.0}, "change_of_polarisation_as_the_wall_passes_by_Berry_phases_µC_per_cm2": 110.6}, "in_PBEsol": {"lattice_Å": {"a": 5.204, "b": 5.0, "c": 5.105}, "tensile_stress_GPa": {"a": -4.7, "b": -4.5, "c": 0.0}, "change_of_polarisation_as_the_wall_passes_by_Berry_phases_µC_per_cm2": 115.4}, "band_edges": {"about": "On the k-mesh, with the potentials lined up in the middles of the domains.", "r²SCAN+rVV10": {"gap_of_a_single_domain_eV": 4.4, "gap_of_the_cell_with_walls_eV": 4.394, "shifts_of_its_valence_and_conduction_edges_eV": [0.03, 0.03]}, "HSE06": {"gap_of_a_single_domain_eV": 5.526, "gap_of_the_cell_with_walls_eV": 5.517, "shifts_of_its_valence_and_conduction_edges_eV": [0.04, 0.03]}}, "structure_in_r²SCAN+rVV10": {"about": "The atoms within 5.5 Å of the plane where the domains were joined, in Å.", "cell": [[5.116, 0.0, 0.0], [0.0, 5.219, 0.0], [0.0, -0.001, 55.283]], "atoms": ["O 1.311 1.212 -5.223", "O 3.869 1.397 -5.223", "O 1.310 3.813 -4.847", "O 3.868 4.015 -4.847", "Zr 0.012 2.463 -3.864", "Zr 2.570 0.147 -3.864", "O 1.772 1.856 -2.815", "O 4.331 0.754 -2.815", "O 1.836 4.480 -2.218", "O 4.394 3.348 -2.218", "Zr 0.081 -0.106 -1.199", "Zr 2.639 2.716 -1.200", "O 1.390 1.120 -0.078", "O 3.949 1.489 -0.078", "O 1.304 3.683 0.075", "O 3.862 4.145 0.076", "Zr -0.012 2.593 1.254", "Zr 2.546 0.016 1.254", "O 1.277 1.562 2.517", "O 3.836 1.047 2.517", "O 1.277 4.205 2.515", "O 3.835 3.622 2.516", "Zr 0.011 0.016 3.780", "Zr 2.569 2.593 3.780", "O 1.166 1.120 5.111", "O 3.724 1.489 5.111", "O 1.252 3.683 4.956", "O 3.810 4.144 4.957"]}, "notes_on_the_results": {"doubts": ["In PBEsol: The cell's two walls aren't alike, so the energy rests on their mean, while the step is one's."]}, "run_times": ["r²SCAN+rVV10 relaxation of the unit cell in our DFT code, with starts or steps proposed by the learned potential PET-MAD, and its Berry phases, 2 runs (12 atoms): 42 to 53 s each on 8 vCPUs (AMD EPYC).", "r²SCAN+rVV10 relaxations and elastic bands of a clean wall in our DFT code, with starts or steps proposed by the learned potential PET-MAD and a rough term for long-range fields (132 atoms): 5,547 s on 16 vCPUs (Intel Xeon).", "r²SCAN+rVV10 single points in our DFT code, with a search for lower electronic states (132 atoms): 748 s on 16 vCPUs (AMD EPYC).", "LDA relaxation of the unit cell in our DFT code, with starts or steps proposed by the learned potential PET-MAD, and its Berry phases, 2 runs (12 atoms): 42 to 62 s each on 8 vCPUs (AMD EPYC).", "LDA single points in our DFT code, with a search for lower electronic states (132 atoms): 213 s on 16 vCPUs (AMD EPYC).", "HSE06 relaxation of the unit cell in our DFT code, with starts or steps proposed by the learned potential PET-MAD, 2 runs (12 atoms): 51 to 150 s each on 8 vCPUs (AMD EPYC).", "HSE06 single points in our DFT code, with a search for lower electronic states (132 atoms): 93 s on one H200.", "r²SCAN relaxation of the unit cell in our DFT code, with starts or steps proposed by the learned potential PET-MAD, and its Berry phases, 2 runs (12 atoms): 49 to 102 s each on 8 vCPUs (AMD EPYC).", "r²SCAN relaxations and elastic bands of a clean wall in our DFT code, with starts or steps proposed by the learned potential PET-MAD and a rough term for long-range fields (132 atoms): 3,461 s on 16 vCPUs (AMD EPYC).", "r²SCAN single points in our DFT code, with a search for lower electronic states (132 atoms): 1,020 s on 16 vCPUs (AMD EPYC).", "PBEsol relaxation of the unit cell in our DFT code, with starts or steps proposed by the learned potential PET-MAD, and its Berry phases, 2 runs (12 atoms): 51 to 80 s each on 8 vCPUs (AMD EPYC).", "PBEsol relaxations and elastic bands of a clean wall in our DFT code, with starts or steps proposed by the learned potential PET-MAD and a rough term for long-range fields (132 atoms): 4,792 s on 16 vCPUs (AMD EPYC).", "PBEsol single points in our DFT code, with a search for lower electronic states (132 atoms): 173 s on 16 vCPUs (AMD EPYC)."]}